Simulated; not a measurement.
{"property": "adsorption energy", "adsorbate": "Ti(NMe2)4", "adsorbate_name": "tetrakis(dimethylamido)titanium", "adsorbate_formula": "C8H24N4Ti", "surface": "bare amorphous InGaZnO₄", "series": ["Adsorption of the compounds M(NMe2)4 on bare amorphous InGaZnO₄, changing the central atom M"], "definition": "The energy of the slab with one adsorbate, less those of the relaxed clean slab and the free adsorbate, so that a negative one means binding. It has no zero-point, thermal or spin–orbit term.", "method": "Plane-wave PAW DFT, with a dipole correction and Gaussian smearing of 0.01 eV, extrapolated to none. r²SCAN+rVV10 relaxed the slabs at a cutoff of 570 eV with the Γ point. rev-vdW-DF2, RPBE-D3, HSE06-D3 and ωB97M-V are self-consistent single points on those structures, at 510 eV (570 for ωB97M-V). D3 is the dftd3 library's, with zero damping for RPBE and Becke–Johnson damping for HSE06. The free adsorbate is in a box, at Γ, relaxed from a conformer that the learned potential OrbMol chose. The DFT code's cutoffs are the middle of a smooth edge, and its single points have its search for lower electronic states. The slab's runs have no spin, and that with the adsorbate was tested for a magnetic state.", "slab": "The slab was cut from a glass that the learned potential PET-MAD-S 1.6 quenched from the melt, and that r²SCAN+rVV10 relaxed to zero stress. Its lower part is held, and carries three split water molecules. That potential placed the water, and annealed the slab, and r²SCAN+rVV10 then chose among several forms. Its cell has 51 O, 12 Zn, 12 In, 12 Ga and 6 H, and one adsorbate on one side, which is 0.86 per nm².", "search": "The learned potential PET-MAD with D3 and another learned potential proposed poses from 240 starts and 48 further moves. DFT took a few steps in 13 trials, and went on to relax 6. The search was for the whole molecule, and didn't look for its reactions, whose products may lie much lower. Starts were put in contact, so a barrier may lie between the gas and a structure here.", "known_errors": "Against 25 measured energies of small molecules on bare MgO, TiO₂ and ZnO, r²SCAN+rVV10 passed our check. It missed them by 0.12 eV on average (20% of their mean), always binding too strongly, and changes between like cases by 0.08 eV (23%). The other methods' errors in the energies were 9% in rev-vdW-DF2, 17% in RPBE-D3, 24% in HSE06-D3 and 19% in ωB97M-V. None of those adsorbates had Ti, so this case counts as unchecked. In 76 adsorptions of molecules on silicon and, less often, its oxide and nitride, mostly weak ones, the mean differences from our values corrected to CCSD(T) were 8% (0.05 eV) for r²SCAN+rVV10, 10% for rev-vdW-DF2, 12% for ωB97M-V, 15% for RPBE-D3 and 17% for HSE06-D3. In 70 random cases, two searches that were at least as thorough as this one differed by over 0.05 eV in five (by up to 1.2 eV, or about 50%), and in a sixth only one of them found a minimum with the molecule whole. So a lower structure is missed in a few per cent or more. In 25 cases, 1.3 to 2 times the area moved the energy by 0.02 eV on average (1%), and 0.19 at most. In 27 cases on nine crystalline faces, a slab half as thick again moved it by 0.01 eV on average (1%) and 0.08 at most, but on rutile TiO₂(110) the thickness moved it by up to 0.3 eV (12%). ", "notes": ["This is one patch of 1.2 nm² of one glass, whose sites differ from each other and from other patches'."], "adsorption_energy_eV": {"r²SCAN+rVV10": -3.5, "rev-vdW-DF2": -2.86, "RPBE-D3": -2.98, "HSE06-D3": -3.37, "ωB97M-V": -3.51}, "agreement": "The 5 functionals agree on the sign. They span 0.65 eV, or 19% of r²SCAN+rVV10's value.", "lower_product_from_another_start": {"about": "So in r²SCAN+rVV10 the whole adsorbate is at best metastable. The barrier to this wasn't calculated and may be high, and other products may lie lower.", "binding": "It is split into C6H18N3Ti (bonded to the surface's O and Zn) and C2H6N (bonded to the surface's Ga). Within the adsorbate 1 Ti–N bond opened. Within the slab 1 Ga–O bond opened.", "energy_from_the_same_zero_eV": {"r²SCAN+rVV10": -3.96, "rev-vdW-DF2": -3.24, "RPBE-D3": -3.33, "HSE06-D3": -3.97, "ωB97M-V": -4.05}}, "log10_of_the_desorption_rate_per_s": {"about": "Only an estimate, which takes the binding energy for the barrier. Its prefactor of 1e16 per second is assumed, and could be off by two or three powers of ten. Each 0.1 eV of error in the energy is about another, and r²SCAN+rVV10 mostly binds too strongly, so the true rate is probably higher, and may lie outside the range. A reaction may come first.", "150 °C": {"r²SCAN+rVV10": -26, "range_over_the_functionals": [-26, -18]}, "300 °C": {"r²SCAN+rVV10": -15, "range_over_the_functionals": [-15, -9]}}, "in_r²SCAN+rVV10": {"geometry": {"about": "A bond here is a distance within 0.4 Å of the sum of two covalent radii, or 0.3 Å with H.", "binding": "Its Ti is bonded to 1 O of the surface; 1 of its N is bonded to 1 Ga of the surface; 1 of its N is bonded to 1 Zn of the surface.", "bonds_to_the_surface": {"adsorbate Ti (which had bonds to 4 N) to surface O (which had bonds to 2 Ga)": {"ang": [2.0], "bond_index_ICOBI": [0.53]}, "adsorbate N (which had bonds to 2 C and 1 Ti) to surface Ga (which had bonds to 4 O)": {"ang": [1.97], "bond_index_ICOBI": [0.58]}, "adsorbate N (which had bonds to 2 C and 1 Ti) to surface Zn (which had bonds to 3 O)": {"ang": [2.03], "bond_index_ICOBI": [0.29]}}, "height_of_its_lowest_C_over_the_outermost_O_ang": -0.45, "its_most_changed_bonds_free_and_adsorbed_ang": {"Ti–N": [[1.913, 2.199], [1.913, 2.114], [1.913, 1.891], [1.913, 1.934]], "C–N": [[1.442, 1.477], [1.447, 1.475], [1.447, 1.472], [1.442, 1.463]], "C–H": [[1.101, 1.088], [1.091, 1.099], [1.09, 1.083], [1.094, 1.087]]}, "largest_move_in_the_slab_but_for_H_ang": {"O": 0.68}, "shortest_distance_to_its_periodic_images_ang": 3.69}, "parts_of_the_energy_eV": {"straining_the_slab": 1.3, "straining_the_adsorbate": 2.1, "between_its_periodic_images_without_the_slab": -0.02, "joining_the_two_in_those_shapes": -6.88}, "rVV10's_term_within_the_whole_eV": -0.94, "bader_charges_e": {"net_on_the_adsorbate's_atoms": 0.23, "at_its_closest_bonds_before_and_after": {"adsorbate Ti (which had bonds to 4 N)": [2.07, 2.12], "surface O (which had bonds to 2 Ga)": [-1.22, -1.3], "surface Ga (which had bonds to 4 O)": [1.89, 1.89], "adsorbate N (which had bonds to 2 C and 1 Ti)": [-1.22, -1.23]}}, "dipole_of_the_free_adsorbate_debye": 0.01, "shift_of_the_vacuum_level_on_adsorption_eV": -1.47, "other_relaxed_structures": [{"binding": "Its Ti is bonded to 1 O of the surface; 1 of its N is bonded to 1 Ga of the surface; 1 of its N is bonded to 1 Zn of the surface. Within the slab 1 Ga–O bond opened.", "closest_bonds": ["adsorbate Ti (which had bonds to 4 N) to surface O (which had bonds to 2 Ga), 1.89 Å", "adsorbate N (which had bonds to 2 C and 1 Ti) to surface Ga (which had bonds to 4 O), 1.93 Å"], "energy_from_the_same_zero_eV": -3.41}, {"binding": "Its Ti is bonded to 1 O of the surface; 2 of its N are each bonded to 1 Ga of the surface.", "closest_bonds": ["adsorbate Ti (which had bonds to 4 N) to surface O (which had bonds to 2 Ga), 1.88 Å", "adsorbate N (which had bonds to 2 C and 1 Ti) to surface Ga (which had bonds to 4 O), 1.98 Å"], "energy_from_the_same_zero_eV": -3.29}], "structure": {"about": "In Å, from the slab's nearest atom, with z along the outward normal.", "cell_ang": [[10.829, 0.0, 0.0], [0.318, 10.751, 0.0], [0.0, 0.0, 35.0]], "adsorbate": ["Ti 0.78 0.71 2.79", "C -1.85 -0.50 2.22", "N -1.05 0.56 1.58", "C -1.89 1.74 1.37", "H -2.11 -0.21 3.24", "H -2.79 -0.66 1.67", "H -1.30 -1.44 2.25", "H -2.73 1.50 0.71", "H -1.32 2.55 0.92", "H -2.30 2.09 2.32", "C -0.62 2.49 4.79", "N 0.11 2.36 3.55", "C 0.08 3.62 2.82", "H -1.66 2.83 4.60", "H -0.67 1.54 5.32", "H -0.16 3.24 5.45", "H 0.52 3.50 1.83", "H 0.65 4.39 3.36", "H -0.94 3.99 2.68", "C 0.73 -1.71 4.54", "N 0.98 -0.29 4.38", "C 1.66 0.27 5.53", "H 0.08 -1.90 5.41", "H 1.67 -2.26 4.71", "H 0.25 -2.12 3.66", "H 1.87 1.33 5.37", "H 1.05 0.18 6.44", "H 2.61 -0.25 5.72", "C 3.14 2.77 2.85", "N 2.67 1.50 2.26", "C 3.68 0.49 2.60", "H 2.56 3.62 2.51", "H 3.12 2.73 3.94", "H 4.17 2.97 2.53", "H 3.36 -0.51 2.31", "H 4.65 0.72 2.13", "H 3.87 0.48 3.68"], "nearest_atoms_of_the_slab": ["Ga 0.00 0.00 0.00", "O 1.04 -0.87 1.59", "Zn 2.50 1.85 0.27", "O -4.35 -0.26 0.09", "O 3.66 -2.23 0.83", "Zn 4.79 -0.97 0.15", "O 0.73 1.63 -0.51", "Zn -5.07 1.38 -0.59", "O 2.81 3.72 -0.17", "O -2.65 5.04 0.88", "O -0.05 4.65 -0.61", "O 4.79 5.58 1.82", "Zn -3.03 -0.48 -1.28", "Ga 1.83 -2.14 0.52", "O -2.22 3.43 -1.69", "O 3.79 0.55 -0.72", "Ga -1.88 5.02 -0.73", "Ga 1.69 5.15 -0.53", "In -0.13 2.94 -1.92", "O -1.16 -0.59 -1.36", "O -5.22 3.23 -0.54", "O -4.05 1.26 -2.29", "In 6.22 4.79 0.65", "O 2.26 6.71 0.34", "O 1.26 -1.21 -0.91"]}}, "orbital_levels_from_the_vacuum_eV": {"about": "A thin slab's edges differ from a thick crystal's, and may be those of either face. An empty level within 1.2 eV of the vacuum is left out.", "r²SCAN+rVV10": {"clean_slab_over_the_whole_zone": {"highest_filled": -7.22, "lowest_empty": -5.28}, "free_adsorbate": {"highest_filled": -4.76, "lowest_empty": -1.29}, "with_the_adsorbate_on_the_mesh": {"highest_filled": -4.99, "lowest_empty": -3.78, "shares_of_those_on_the_adsorbate": [0.95, 0.02]}}, "HSE06": {"clean_slab_over_the_whole_zone": {"highest_filled": -8.01, "lowest_empty": -4.99}, "free_adsorbate": {"highest_filled": -5.4}, "with_the_adsorbate_on_the_mesh": {"highest_filled": -5.58, "lowest_empty": -3.51, "shares_of_those_on_the_adsorbate": [0.96, 0.02]}}}, "runs_below": "They are those on the slab with its adsorbate, and any that ran out of memory. The references' had like inputs, and are left out with their warnings. The first steps were stopped after six on purpose, which the DFT code can call a failure.", "run_times": ["run in the DFT code that needed more memory, 7 runs: 79 to 1,072 s each on 8 vCPUs (AMD EPYC, Intel Xeon).", "relaxations with a learned potential, and not DFT (130 atoms): 53 s on one shared H100.", "search for poses with the learned potential PET-MAD-S 1.6.0 and D3 (130 atoms): 2,325 s on 16 vCPUs (AMD EPYC).", "r²SCAN+rVV10 first steps from several poses in the DFT code, 4 runs (130 atoms): 257 to 720 s each on 8 vCPUs (AMD EPYC, Intel Xeon).", "r²SCAN+rVV10 relaxation, 6 runs (130 atoms): 169 to 700 s each on 8 vCPUs (AMD EPYC, Intel Xeon).", "r²SCAN+rVV10 single point, 4 runs (130 atoms): 103 to 243 s each on 16 vCPUs (AMD EPYC, Intel Xeon).", "rev-vdW-DF2 and RPBE single points, 2 runs (130 atoms): 70 to 82 s each on 8 vCPUs (AMD EPYC, Intel Xeon).", "HSE06 single point, 2 runs (130 atoms): 617 to 1,185 s each on 8 vCPUs (Intel Xeon).", "ωB97M-V single point, 2 runs (130 atoms): 598 to 1,040 s each on 16 vCPUs (AMD EPYC, Intel Xeon)."]}